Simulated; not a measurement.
{"formula": "Cr2Ni3Pt3", "space_group": "Pmmm", "property": "relaxed structure and formation energy", "method": {"name": "r²SCAN", "program": "dft", "known_error": "On magnetic metals in our tests, it missed measured formation enthalpies by 0.08 eV per atom and volumes by 2% on average. Its competing phases and elements may have used any of our builds. Put on one zero, their energies agreed within 0.13 meV per atom in nine of ten, but about one magnetic run in fifty ended in another state."}, "notes": ["A learned potential took the relaxation's first steps, and DFT finished it. No distortion of lower symmetry was looked for, except any that an order of spins or orbitals brings, so the crystal may be unstable against one.", "The values with spin–orbit coupling rest on a further run, with no atom moved and the spins started along c. All the others leave it out.", "The hull is built from a list of measured and predicted phases of these elements, in the same method. Most of those were relaxed by a learned potential and then loosely by DFT, which in a few left the potential's cell as it was.", "In our tests the cohesive energies of 22 transition metals missed by 0.4 eV per atom on average, and a compound carries its elements' errors in proportion.", "The states at the Fermi level are averaged over about 0.1 eV.", "A label such as Ni1 counts that element's sites, in the structure's order.", "The formation energy is relative to antiferromagnetic bcc Cr, ferromagnetic fcc Ni and fcc Pt.", "Our list of phases has no other structure of this formula, so none was compared.", "r²SCAN puts the magnetic metals Cr, Fe and Co too low in energy beside many of their compounds, so one that has been made can seem unstable, most of all where that element is among its competing phases. In our tests, the formation energies of CoSb, Co₂P, Zr₂Co, HfCo₂, FeGe, FeSi and Cr₃Si lay about 0.1 to 0.2 eV per atom above measured ones, but those of Pt's alloys with Cr or Fe (CrPt₃, FePt, FePt₃ and Fe₃Pt) lay about as far below.", "r²SCAN can give a metal moments that are too large, or that the real one lacks, and can choose the wrong order."], "caution": "Some of these results are doubtful; see the notes after them.", "structure": {"cell": {"a": 3.759, "b": 3.794, "c": 7.338}, "sites": [["Cr", "2q", 0, 0, 0.2443], ["Ni", "1b", 0.5, 0, 0], ["Ni", "2t", 0.5, 0.5, 0.2432], ["Pt", "1d", 0.5, 0, 0.5], ["Pt", "1e", 0, 0.5, 0], ["Pt", "1g", 0, 0.5, 0.5]], "relaxed_in": "r²SCAN", "before_relaxation": {"source": "a calculated one from the Alexandria database", "space_group": "Pmmm", "cell": {"a": 3.773, "b": 3.806, "c": 7.399}, "sites": [["Cr", "2q", 0, 0, 0.2438], ["Ni", "1b", 0.5, 0, 0], ["Ni", "2t", 0.5, 0.5, 0.2432], ["Pt", "1d", 0.5, 0, 0.5], ["Pt", "1e", 0, 0.5, 0], ["Pt", "1g", 0, 0.5, 0.5]]}}, "values": {"formation_energy_eV_per_atom": -0.204, "energy_above_hull_meV_per_atom": 79, "cohesive_energy_eV_per_atom": 4.95, "band_gap_eV": 0.0, "states_at_fermi_level_per_eV_per_atom": 1.13, "unenhanced_sommerfeld_coefficient_mJ_per_K2_per_mol_of_atoms": 2.66, "density_g_per_cm3": 13.73, "volume_Å3_per_atom": 13.08, "magnetic_order": "ferrimagnetic", "kind_of_order_is_decided_in_this_method": false, "net_moment_μB_per_formula_unit": 4.53, "formation_energy_with_spin_orbit_eV_per_atom": -0.199, "band_gap_with_spin_orbit_eV": 0.0, "states_at_fermi_level_with_spin_orbit_per_eV_per_atom": 1.15, "dimensions_of_bonding": 3, "is_polar": false, "nearest_neighbours_Å": {"Ni–Pt": 2.59, "Cr–Ni": 2.6, "Cr–Pt": 2.61}, "neighbours": {"Cr": "6 Ni (2 at 2.60 and 4 at 2.67 Å) and 6 Pt (2 at 2.61, 2 at 2.66 and 2 at 2.67 Å) [cuboctahedron]", "Ni1": "4 Cr at 2.60 Å, 4 Ni at 2.60 Å and 4 Pt at 2.67 Å [cuboctahedron]", "Ni2": "6 Pt (2 at 2.59, 2 at 2.66 and 2 at 2.67 Å), 2 Ni at 2.60 Å and 4 Cr at 2.67 Å [cuboctahedron]", "Pt1": "4 Cr at 2.66 Å, 4 Pt at 2.67 Å and 4 Ni at 2.67 Å [cuboctahedron]", "Pt2": "8 Ni (4 at 2.59 and 4 at 2.67 Å) and 4 Cr at 2.61 Å [cuboctahedron]", "Pt3": "4 Ni at 2.66 Å, 4 Cr at 2.67 Å and 4 Pt at 2.67 Å [cuboctahedron]"}, "shortest_distances_of_other_pairs_Å": {"Cr–Cr": 3.59}, "lowest_mixture_of_other_formulas": [{"formula": "CrPt", "space_group": "P4/mmm", "share_of_atoms": 0.5, "formation_energy_eV_per_atom": -0.477, "structure_is_from": "the Materials Project"}, {"formula": "Ni3Pt", "space_group": "Pm-3m", "share_of_atoms": 0.5, "formation_energy_eV_per_atom": -0.09, "structure_is_from": "the Materials Project"}], "energy_above_that_mixture_meV_per_atom": 79}, "notes_on_the_results": {"notes": ["The magnetic order is undecided, since the lowest states are too close to rank with confidence."]}, "run_times": {"relaxation_and_ground_state": ["The learned potential PET-OMat, first guess at the structure, which DFT may not use (8 atoms): 11 s on 4 vCPUs (AMD EPYC).", "r²SCAN single point, 8 runs (8 atoms): from 15 s (448 k-points, light settings) to 56 s (448 k-points, spin-polarised, light settings) on 4 vCPUs, summing to 3.6 min.", "r²SCAN single point, 16 runs (spin-polarised): from 13 s (8 atoms, 1,000 k-points) to 35 s (16 atoms, 500 k-points) on 16 vCPUs (AMD EPYC), summing to 5.1 min.", "r²SCAN relaxation, 5 runs (spin-polarised): from 14 s to 24 s (both of those: 8 atoms, 392 k-points, 5 steps) on 16 vCPUs, summing to 1.7 min.", "r²SCAN single point, 2 runs (16 atoms, 224 k-points, spin-polarised, light settings): 25 s each on 16 vCPUs (AMD EPYC).", "r²SCAN single point with band energies (8 atoms, 1,000 k-points, bands at 366 k-points, spin-polarised): 35 s on 16 vCPUs (AMD EPYC).", "r²SCAN single point with density of states (8 atoms, 160 k-points, 1,280-point k-mesh for the density of states, spin-polarised): 19 s on 16 vCPUs (AMD EPYC).", "r²SCAN+SOC single point with density of states (8 atoms, 160 k-points, 1,280-point k-mesh for the density of states): 38 s on 16 vCPUs (AMD EPYC).", "Together these used 2.7 vCPU-hours."]}}